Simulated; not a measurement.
{"formula": "Li5Ca9(BO3)7F2", "space_group": "P1", "property": "refractive index and optical absorption", "method": {"name": "r²SCAN by independent particles, moved to HSE06's gap, without excitons, local fields, phonons or spin–orbit coupling", "program": "dft", "known_error": "In our tests on 54 crystals with direct gaps over 1.2 eV, it missed the refractive index measured below the gap by 3% on average, while Abbe numbers were about a quarter too high, and absorption near the edge was often only half the measured."}, "notes": ["The onsets share the error of HSE06's gap. In our tests on 19 crystals other than halides to which it gave over 6 eV, HSE06 missed the measured gap, mostly an edge of absorption, by 0.65 eV on average, and was usually too narrow.", "The remaining notes are on the crystal's structure and ground state.", "The gap in r²SCAN is typically 20 to 30% too narrow, by our tests."], "caution": "The crystal's structure or ground state is in some doubt; see the notes after the results.", "values": {"refractive_index_at_long_wavelengths": 1.63, "electronic_permittivity": 2.66, "refractive_index_at_589_nm": 1.65, "refractive_index_at_589_nm_by_polarisation": {"nearly perpendicular to the bc plane": 1.61, "at 17° from b": 1.66, "at 47° from c": 1.66}, "birefringence_at_long_wavelengths": 0.045, "birefringence_at_589_nm": 0.047, "abbe_number": 64, "onset_of_direct_absorption_at_1_per_μm_eV": 7.1, "onset_above_band_gap_eV": 1.08, "onset_of_direct_absorption_at_10_per_μm_eV": 7.89, "direct_absorption_at_589_nm_per_μm": 0, "efficiency_of_an_ideal_solar_cell_0.5_μm_thick_by_direct_absorption_percent": 0.0}, "structure": {"cell": {"a": 3.545, "b": 12.838, "c": 12.892, "alpha": 60.12, "beta": 88.17, "gamma": 87.96}, "sites": [["Li", "1a", 0, 0, 0], ["Li", "1a", 0.0281, 0.4481, 0.8853], ["Li", "1a", 0.0721, 0.6761, 0.4764], ["Li", "1a", 0.5233, 0.1156, 0.5116], ["Li", "1a", 0.9917, 0.5174, 0.161], ["Ca", "1a", 0.0175, 0.8594, 0.7197], ["Ca", "1a", 0.0532, 0.0941, 0.3313], ["Ca", "1a", 0.4678, 0.5204, 0.3678], ["Ca", "1a", 0.497, 0.7972, 0.9961], ["Ca", "1a", 0.4982, 0.2297, 0.8465], ["Ca", "1a", 0.524, 0.3548, 0.1005], ["Ca", "1a", 0.5417, 0.62, 0.6965], ["Ca", "1a", 0.6018, 0.8839, 0.27], ["Ca", "1a", 0.9971, 0.2518, 0.5878], ["B", "1a", 0.0166, 0.6124, 0.9268], ["B", "1a", 0.0234, 0.7279, 0.2137], ["B", "1a", 0.0411, 0.1377, 0.0949], ["B", "1a", 0.5003, 0.0283, 0.8014], ["B", "1a", 0.5097, 0.3177, 0.3359], ["B", "1a", 0.5574, 0.8501, 0.5031], ["B", "1a", 1.0077, 0.4484, 0.6232], ["O", "1a", 0.0121, 0.4942, 0.0187], ["O", "1a", 0.0123, 0.7074, 0.9477], ["O", "1a", -0.0027, 0.3314, 0.7157], ["O", "1a", 0.0252, 0.6331, 0.8106], ["O", "1a", 0.041, 0.2295, 0.1221], ["O", "1a", 0.0634, 0.5414, 0.6439], ["O", "1a", 0.0928, 0.0208, 0.1887], ["O", "1a", 0.1577, 0.7377, 0.3075], ["O", "1a", 0.4979, 0.011, 0.9162], ["O", "1a", 0.4913, 0.4306, 0.2372], ["O", "1a", 0.5006, 0.9281, 0.7877], ["O", "1a", 0.5027, 0.1428, 0.7056], ["O", "1a", 0.5033, 0.3031, 0.4497], ["O", "1a", 0.5296, 0.8312, 0.6178], ["O", "1a", 0.5344, 0.2175, 0.3231], ["O", "1a", 0.5649, 0.963, 0.4043], ["O", "1a", 0.5781, 0.7524, 0.4851], ["O", "1a", 0.9543, 0.8293, 0.1056], ["O", "1a", 0.9597, 0.6161, 0.2296], ["O", "1a", 0.9655, 0.47, 0.5069], ["O", "1a", 0.9878, 0.1605, 0.9812], ["F", "1a", 0.0246, 0.0719, 0.5425], ["F", "1a", 0.5305, 0.4078, 0.8845]], "relaxed_in": "r²SCAN", "starting_structure": "a measured one from the Crystallography Open Database"}, "ground_state": {"method": "r²SCAN", "program": "dft", "energy_above_hull_meV_per_atom": 5, "magnetic_order": "none"}, "notes_on_the_results": {"notes": ["Every transition is moved up by 1.12 eV, which makes the least direct gap 6.02 eV, as in HSE06. That is also its band gap.", "The transition across r²SCAN's least direct gap, at Γ, is forbidden or nearly so: its Kane energy 2|p|²/m is under 0.01 eV. The first transition at that point whose mean Kane energy is 1 eV or more lies 1.14 eV higher.", "Direct absorption that is under 1 per μm, but can still matter in a thick piece, begins at the least direct gap of 6.02 eV.", "Some polarisation reaches 1 per μm at 6.99 eV, and at 7.55 eV all of them do, a spread of 0.56 eV. The first polarisation lies nearly perpendicular to the ab plane and the last nearly perpendicular to the bc plane, 87° apart.", "Up to 13 eV, the mean ε₂, smoothed by 0.1 eV, has a peak of 4.1 at 10.4 eV.", "The remaining notes are on the crystal's structure and ground state.", "The crystal's relaxation moved far from the starting structure."]}, "run_times": {"this_property": ["HSE06 single point with band energies (44 atoms, 16 k-points, bands at 4 k-points): 44 s on 32 vCPUs (AMD EPYC).", "r²SCAN single point with independent-particle optics (44 atoms, 48 k-points, 294 bands, k·p interpolation between the k-points): 1.8 min on 16 vCPUs (AMD EPYC).", "r²SCAN single point with independent-particle optics (44 atoms, 48 k-points, 1 k-point for the optics, 121 empty bands): 51 s on 16 vCPUs (AMD EPYC).", "Together these used 66 vCPU-minutes."]}}